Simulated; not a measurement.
{"molecule": "Ta(OEt)", "what": "How ethoxotantalum ionises, takes up an electron and breaks into ions, in the gas", "formula": "C2H5OTa", "ligands": {"OEt": "ethoxo"}, "about": "Each species is calculated as one molecule in vacuum, in its lowest form found. Molecules are chosen to fill series, and some have never been made.", "series": ["The ions of M(OEt), in the gas", "The ions of TaX, in the gas", "The ions of TaClₙ(OEt), in the gas", "The ions of Ta(OEt)ₙ, in the gas", "Ions by the loss of OEt from M(OEt), in the gas", "Ions by the loss of X from TaX, in the gas", "Ions by the loss of OEt from TaClₙ(OEt), in the gas", "Ions by the loss of OEt from Ta(OEt)ₙ, in the gas"], "method": {"program": "PySCF 2.15.1, with density fitting. Our own code converges most of its orbitals, by direct minimisation, moves the atoms, and does some of its sums in a faster order.", "structures": "Relaxed in ωB97X-D3(BJ) and def2-TZVP (def2-SVP on C and H past 12 atoms), with core potentials beyond Kr, and with diffuse s and p functions for an anion. Differences of its forces gave the harmonic vibrations. Hirshfeld's charges and spins rest on spherical, spin-restricted Hartree–Fock atoms in their ground configurations, with fractional fillings.", "search": "A neutral's shapes, conformers and spins were searched with the learned potential OrbMol-v2, and then with DFT. Each ion was relaxed in its likely spins, first in def2-SVP, from the neutral's structure, from forms that the potential proposed and, with up to 8 atoms, from stretched and bent ones. It's the lowest form that any start reached, even if its bonds changed. Other isomers weren't searched for, and may lie lower.", "energies": "Differences of single points on those structures, with all electrons and scalar relativity (X2C), in x2c-TZVPPall with diffuse s, p and d functions (on H, x2c-TZVPall with a diffuse s). Each electronic state is the lowest found in ωB97X-D3(BJ), and the other methods start from it. Open shells are unrestricted, and so is a singlet where that was found to lower it. The main method is ωB97M-V, whose VV10 term is added after convergence, and B2GP-PLYP is a double hybrid. Each species has the spin that is lowest in ωB97M-V, unless all three other functionals put another lower. PBE0, and r²SCAN more so, tend to spread a hole or an extra electron too widely, which makes such ions too stable. An anion counts only if it holds its electron, in ωB97M-V and at its own structure, since the energy of one that doesn't depends on the basis.", "CCSD(T)": "On BHandHLYP's determinant of the same state, in x2c-QZVPPall with diffuse s to f functions (on H, x2c-TZVPPall with diffuse s and p). The empty orbitals are cut to the natural ones with fillings over about 10⁻⁴, and MP2 adds the rest. The valence is correlated, with the outer core of groups 1 to 12 and the filled d shell of groups 13 and 14. It isn't extrapolated to a complete basis.", "shared_terms": "Every method's value includes the same spin–orbit shift, from two-component X2C with Boettger's screening, in a split-valence basis, with 30% exact and 70% non-collinear Slater exchange, whose spin part is scaled where a transition metal's spin would otherwise change. In tests that scaling itself lowered a state by up to 0.14 eV (2% of an ionisation energy), and which states had it isn't recorded. The shift can also miss much of a degenerate level's lowering, which matters most in small radicals of heavy metals. Adiabatic values and thresholds are for 0 K, with the same unscaled zero-point energies. Vertical ones have none. An affinity is positive where the anion lies below the neutral.", "neutrals_whose_search_was_refined_in_PBE0-D3(BJ)_in_dft": ["OEt"]}, "checks_against_measurements": ["On 24 measured vertical ionisation energies of transition metals' compounds (d⁰ and d¹⁰ halides and oxides, metallocenes and two carbonyls), ωB97M-V is off by a mean of 0.22 eV (2.3%), which passes the limit of 5% that was set beforehand, as do its trends. It had no case like this one, so this counts as unchecked.", "On 23 measured adiabatic ionisation energies of transition metals' compounds (small oxides, carbonyls, Cp compounds and three monofluorides), ωB97M-V is off by a mean of 0.22 eV (2.9%), which passes the limit of 5% that was set beforehand, as do its trends. It had no case like this one, so this counts as unchecked.", "On 36 measured adiabatic electron affinities of transition metals' compounds (mostly oxides and carbonyls, with only two halides), ωB97M-V is off by a mean of 0.20 eV (9.8%), which passes the limit of 12% that was set beforehand, as do its trends. It had no case like this one, so this counts as unchecked.", "On 14 measured vertical detachment energies (two thirds of them of metal halides' closed-shell anions), ωB97M-V is off by a mean of 0.13 eV (2.7%), but that is too few to judge. It gave no value for 1 more. Its mean signed error is -2.0%, and its largest is 0.22 eV. Its differences between related molecules are 17% off, and 5 of the 5 that are clearly not zero have the right sign. The other methods' mean errors are PBE0-D3(BJ) 11.1% on 14, r²SCAN-D4 15.0% on 14, B2GP-PLYP-D3(BJ) 5.4% on 14, CCSD(T) 1.2% on 14.", "On 16 measured thresholds of dissociative ionisation (of halomethanes, three hydrides and three carbonyls), ωB97M-V is off by a mean of 0.25 eV (2.1%), which passes the limit of 3% that was set beforehand, as do its trends. It had no case like this one, so this counts as unchecked.", "Vertical affinities and the other thresholds have no check of their own."], "check_of_the_search": "120 of these molecules, of up to 25 atoms, were drawn at random and calculated again from other starts, with twice the search. Of 63 main-group ones, 59 kept their ionisation energies and adiabatic affinity within 0.05 eV (about 0.5% of an ionisation energy), and in 1 a value changed by over 0.2 eV or only one search found the ion. Of 57 with a transition metal, 54 kept their ionisation energies and adiabatic affinity within 0.05 eV (about 0.5% of an ionisation energy), and in none a value changed by over 0.2 eV or only one search found the ion.", "check_in_a_second_code": "Psi4 1.11 repeated ωB97M-V's single points for 56 small molecules drawn at random, from its own first guess and with no search for the electronic state. Of 99 adiabatic ionisation energies and affinities, 88 agree within 0.02 eV (about 0.2% of an ionisation energy, or 1% of an affinity), and 9 differ by over 0.1 eV. In 8 of those Psi4's total energies are the higher, as they would be if it stopped in a higher state. The median difference is 0.3 meV. ", "doubts": ["One determinant may give only part of the spin–orbit lowering of the free Ta, so thresholds that produce it may be too high.", "One determinant may give only part of the spin–orbit lowering of the free Ta⁺, so thresholds that produce it may be too high.", "One determinant may give only part of the spin–orbit lowering of the free Ta⁻, so thresholds that produce it may be too high.", "Some of these results are doubtful; see the notes after them."], "ionisation": {"vertical_ionisation_energy": {"eV": {"ωB97M-V": 6.65, "PBE0-D3(BJ)": 6.33, "r²SCAN-D4": 6.2, "B2GP-PLYP-D3(BJ)": 6.44, "CCSD(T)": 6.63}, "agreement": "They agree on its sign, and span 0.45 eV (7% of ωB97M-V's).", "of_which_eV": {"spin–orbit": 0.06}}, "adiabatic_ionisation_energy": {"eV": {"ωB97M-V": 6.56, "PBE0-D3(BJ)": 6.24, "r²SCAN-D4": 6.12, "B2GP-PLYP-D3(BJ)": 6.35, "CCSD(T)": 6.56}, "agreement": "They agree on its sign, and span 0.44 eV (7% of ωB97M-V's).", "of_which_eV": {"zero-point": 0.01, "spin–orbit": 0.05}}, "the_ion's_relaxation_from_the_neutral's_structure_in_ωB97M-V_eV": -0.09, "the_orbital_that_is_emptied_in_ωB97M-V": {"percent_on": {"Ta 6s": 88, "beyond the free atoms' filled and partly filled shells": 7}, "rms_radius_Å": 1.9, "without_that_electron_it_is_a": "quartet"}}, "attachment": {"vertical_electron_affinity": {"eV": {"ωB97M-V": 0.16, "PBE0-D3(BJ)": 0.33, "r²SCAN-D4": 0.39, "B2GP-PLYP-D3(BJ)": 0.24, "CCSD(T)": 0.26}, "agreement": "They agree on its sign, and span 0.23 eV (144% of ωB97M-V's).", "of_which_eV": {"spin–orbit": 0.13}}, "adiabatic_electron_affinity": {"eV": {"ωB97M-V": 0.29, "PBE0-D3(BJ)": 0.41, "r²SCAN-D4": 0.53, "B2GP-PLYP-D3(BJ)": 0.25, "CCSD(T)": 0.32}, "agreement": "They agree on its sign, and span 0.28 eV (97% of ωB97M-V's).", "of_which_eV": {"zero-point": 0.03, "spin–orbit": -0.01}}, "anion's_vertical_detachment_energy": {"eV": {"ωB97M-V": 0.38, "PBE0-D3(BJ)": 0.55, "r²SCAN-D4": 0.58, "B2GP-PLYP-D3(BJ)": 0.37, "CCSD(T)": 0.45}, "agreement": "They agree on its sign, and span 0.21 eV (55% of ωB97M-V's).", "of_which_eV": {"spin–orbit": -0.23}}, "the_ion's_relaxation_from_the_neutral's_structure_in_ωB97M-V_eV": -0.24, "the_extra_electron's_orbital_in_the_relaxed_anion_in_ωB97M-V": {"percent_on": {"Ta 5d": 86, "beyond the free atoms' filled and partly filled shells": 11}, "rms_radius_Å": 1.7, "without_that_electron_it_is_a": "triplet"}}, "breaking": {"a_threshold_is": "The least energy that an electron has to bring, for two parts at rest in their lowest forms. An ion can appear later than that, since no barrier or rate of breaking is calculated, and attachment happens only at the molecule's resonances, which aren't calculated either. A negative threshold means that the step gives out energy. To break a bond into neutrals or an ion pair, an electron usually has to excite the molecule first, which can take several eV more than the energy given. Only the breaks that are listed were calculated, and another, such as one within a ligand or the loss of H2 or HX, may need less.", "breaks": [{"parts": [{"species": "Ta", "name": "tantalum atom", "spins": {"Ta": "quartet", "Ta⁺": "quintet", "Ta⁻": "quintet"}, "in_ωB97M-V_eV": {"adiabatic ionisation energy": 7.71, "adiabatic electron affinity": -0.22}}, {"species": "OEt", "name": "ethoxyl radical", "spins": {"OEt": "doublet", "OEt⁺": "singlet", "OEt⁻": "singlet"}, "in_ωB97M-V_eV": {"adiabatic ionisation energy, to OEt⁺ (rearranged)": 6.28, "adiabatic electron affinity": 1.55}, "notes": ["OEt⁺ has 1 stretched or broken C–H bond (1.89 Å) and 1 new O–H contact at a bonding distance (0.98 Å).", "In the search's def2-SVP, the lowest form with the neutral's bonds is a triplet 3.9 eV higher, which may not be a minimum."]}], "thresholds": [{"bond dissociation energy at 0 K": "Ta(OEt) → Ta + OEt", "eV": {"ωB97M-V": 4.21, "PBE0-D3(BJ)": 4.26, "r²SCAN-D4": 4.28, "B2GP-PLYP-D3(BJ)": 4.38, "CCSD(T)": 4.45}, "agreement": "They agree on its sign, and span 0.24 eV (6% of ωB97M-V's).", "of_which_eV": {"zero-point": -0.16, "spin–orbit": -0.31}}, {"dissociative ionisation": "e⁻ + Ta(OEt) → Ta⁺ + OEt + 2 e⁻", "eV": {"ωB97M-V": 11.92, "PBE0-D3(BJ)": 11.65, "r²SCAN-D4": 11.54, "B2GP-PLYP-D3(BJ)": 11.99, "CCSD(T)": 12.09}, "agreement": "They agree on its sign, and span 0.55 eV (5% of ωB97M-V's).", "of_which_eV": {"zero-point": -0.16, "spin–orbit": -0.1}, "dissociation_energy_of_Ta(OEt)⁺_into_these_in_ωB97M-V_eV": 5.36}, {"dissociative ionisation": "e⁻ + Ta(OEt) → Ta + OEt⁺ (rearranged) + 2 e⁻", "eV": {"ωB97M-V": 10.49, "PBE0-D3(BJ)": 10.67, "r²SCAN-D4": 10.73, "B2GP-PLYP-D3(BJ)": 10.66, "CCSD(T)": 10.77}, "agreement": "They agree on its sign, and span 0.28 eV (3% of ωB97M-V's).", "of_which_eV": {"zero-point": -0.04, "spin–orbit": -0.31}, "dissociation_energy_of_Ta(OEt)⁺_into_these_in_ωB97M-V_eV": 3.93}, {"dissociative attachment": "e⁻ + Ta(OEt) → Ta⁻ + OEt", "eV": {"ωB97M-V": 4.43, "PBE0-D3(BJ)": 4.12, "r²SCAN-D4": 4.06, "B2GP-PLYP-D3(BJ)": 4.59, "CCSD(T)": 4.47}, "agreement": "They agree on its sign, and span 0.53 eV (12% of ωB97M-V's).", "of_which_eV": {"zero-point": -0.16, "spin–orbit": 0.0}, "dissociation_energy_of_Ta(OEt)⁻_into_these_in_ωB97M-V_eV": 4.72}, {"dissociative attachment": "e⁻ + Ta(OEt) → Ta + OEt⁻", "eV": {"ωB97M-V": 2.67, "PBE0-D3(BJ)": 2.8, "r²SCAN-D4": 2.79, "B2GP-PLYP-D3(BJ)": 2.77, "CCSD(T)": 2.8}, "agreement": "They agree on its sign, and span 0.13 eV (5% of ωB97M-V's).", "of_which_eV": {"zero-point": -0.15, "spin–orbit": -0.31}, "dissociation_energy_of_Ta(OEt)⁻_into_these_in_ωB97M-V_eV": 2.95}, {"ion pair": "e⁻ + Ta(OEt) → Ta⁺ + OEt⁻ + e⁻", "eV": {"ωB97M-V": 10.38, "PBE0-D3(BJ)": 10.2, "r²SCAN-D4": 10.04, "B2GP-PLYP-D3(BJ)": 10.39, "CCSD(T)": 10.43}, "agreement": "They agree on its sign, and span 0.39 eV (4% of ωB97M-V's).", "of_which_eV": {"zero-point": -0.15, "spin–orbit": -0.1}}]}], "notes": ["In ωB97M-V the lowest dissociative ionisation here is e⁻ + Ta(OEt) → Ta + OEt⁺ (rearranged) + 2 e⁻, at 10.49 eV. It's the lowest in the other methods too.", "Of the thresholds given, the lowest whose ion keeps its own bonds is e⁻ + Ta(OEt) → Ta⁺ + OEt + 2 e⁻, at 11.92 eV.", "In ωB97M-V the lowest dissociative attachment here is e⁻ + Ta(OEt) → Ta + OEt⁻, at 2.67 eV. It's the lowest in the other methods too."]}, "structures": [{"species": "Ta(OEt)", "spin": "triplet", "⟨S²⟩_in_ωB97M-V": 2.09, "spins_relaxed": ["singlet", "triplet", "quintet"], "electronic_energies_of_other_low_spins_over_this_one_eV": {"singlet": {"ωB97M-V": 0.37, "PBE0-D3(BJ)": 0.32, "r²SCAN-D4": 0.06, "B2GP-PLYP-D3(BJ)": 0.24, "note": "This is a mixture of spins (⟨S²⟩ is 1.00 in ωB97M-V), so the pure singlet's gap may differ much. It's probably about twice as large."}}, "starts_relaxed": {"by the learned potential": 58, "by DFT": 4}, "in_ωB97X-D3(BJ)": {"parts": [{"part": "Ta", "count": 1, "Hirshfeld_charge_e": 0.07, "Hirshfeld_spin": 2.0}, {"part": "OEt", "count": 1, "distances_Å": {"Ta–O": 1.812}, "Hirshfeld_charge_e": -0.07, "Hirshfeld_spin": 0.0}], "zero_point_energy_eV": 1.915, "atoms_Å": "Ta 0.000 0.000 0.000; C 3.837 1.044 -0.006; C 2.600 1.895 -0.216; O 1.431 1.104 -0.132; H 3.895 0.261 -0.764; H 3.813 0.573 0.980; H 4.732 1.666 -0.075; H 2.609 2.369 -1.202; H 2.525 2.679 0.542"}}, {"species": "Ta(OEt)⁺", "spin": "quartet", "⟨S²⟩_in_ωB97M-V": 3.76, "spins_relaxed": ["doublet", "quartet"], "electronic_energies_of_other_low_spins_over_this_one_eV": {"doublet": {"ωB97M-V": 0.01, "PBE0-D3(BJ)": 0.27, "r²SCAN-D4": 0.15, "B2GP-PLYP-D3(BJ)": 0.1, "note": "This is a mixture of spins (⟨S²⟩ is 1.11 in ωB97M-V), so the pure doublet's gap may differ much."}}, "starts_relaxed": {"by the learned potential": 28, "by DFT": 4}, "in_ωB97X-D3(BJ)": {"parts": [{"part": "Ta", "count": 1, "Hirshfeld_charge_e": 0.88, "Hirshfeld_spin": 3.0}, {"part": "OEt", "count": 1, "distances_Å": {"Ta–O": 1.764}, "Hirshfeld_charge_e": 0.12, "Hirshfeld_spin": 0.0}], "zero_point_energy_eV": 1.923, "atoms_Å": "Ta 0.000 0.000 0.000; C 3.844 1.001 0.016; C 2.621 1.867 -0.153; O 1.420 1.043 -0.092; H 3.913 0.257 -0.779; H 3.841 0.499 0.986; H 4.730 1.638 -0.035; H 2.584 2.365 -1.122; H 2.509 2.604 0.643"}}, {"species": "Ta(OEt)⁻", "spin": "quartet", "⟨S²⟩_in_ωB97M-V": 3.79, "spins_relaxed": ["doublet", "quartet", "sextet"], "electronic_energies_of_other_low_spins_over_this_one_eV": {"doublet": {"ωB97M-V": 0.46, "PBE0-D3(BJ)": 0.35, "r²SCAN-D4": 0.44, "B2GP-PLYP-D3(BJ)": 0.31, "note": "This is a mixture of spins (⟨S²⟩ is 1.77 in ωB97M-V), so the pure doublet's gap may differ much."}}, "starts_relaxed": {"by the learned potential": 32, "by DFT": 6}, "in_ωB97X-D3(BJ)": {"parts": [{"part": "Ta", "count": 1, "Hirshfeld_charge_e": -0.62, "Hirshfeld_spin": 2.93}, {"part": "OEt", "count": 1, "distances_Å": {"Ta–O": 1.95}, "Hirshfeld_charge_e": -0.37, "Hirshfeld_spin": 0.07}], "zero_point_energy_eV": 1.881, "atoms_Å": "Ta 0.000 0.000 0.000; C 3.683 1.479 -0.313; C 2.277 1.996 -0.034; O 1.318 1.241 -0.722; H 3.772 0.445 0.032; H 3.886 1.497 -1.388; H 4.437 2.090 0.199; H 2.202 3.048 -0.348; H 2.089 1.972 1.051"}}], "notes_on_the_results": {"doubts": ["The spin–orbit shift, which is only rough for a transition metal's ions, is 0.31 eV for Ta(OEt) → Ta + OEt (and over 0.3 eV for 2 more thresholds).", "In the reference determinant of CCSD(T), Ta(OEt) is a mixture of spins (⟨S²⟩ is 2.18, against 2.00 for a pure triplet), which makes CCSD(T) and B2GP-PLYP-D3(BJ) less sure.", "The doublet of Ta(OEt)⁺ lies too close to its quartet to be sure of its spin.", "OEt keeps 1 imaginary mode, of up to 64i cm⁻¹, which pushing the atoms that way didn't remove.", "In PBE0-D3(BJ) and B2GP-PLYP-D3(BJ), Ta(OEt)⁻ at the neutral's structure slid away from the electronic state that it started in.", "In the reference determinant of B2GP-PLYP-D3(BJ), Ta(OEt) at the anion's structure is a mixture of spins (⟨S²⟩ is 2.29, against 2.00 for a pure triplet), which makes B2GP-PLYP-D3(BJ) less sure."]}, "run_times": ["search over shapes, conformers and spins, with the learned potential OrbMol-v2 (9 atoms): 33 s on 4 vCPUs (AMD EPYC).", "ωB97X-D3(BJ) relaxations of a neutral species, with its vibrations, and its single points in four functionals and with spin–orbit coupling, and its ions at that structure, its Hartree–Fock orbitals and its dipole in small fields, in PySCF, 3 runs (1 to 9 atoms): 184 to 1,638 s each on 4 vCPUs (AMD EPYC).", "CCSD(T) in a quadruple-zeta basis, in PySCF, 6 runs (9 atoms): 546 to 1,352 s each on 8 vCPUs (AMD EPYC, Intel Xeon).", "search over the ions' shapes, conformers and spins, with the learned potential OrbMol-v2, 2 runs (8 to 9 atoms): 28 to 68 s each on 4 vCPUs (AMD EPYC, Intel Xeon).", "ωB97X-D3(BJ) relaxations of a cation, with its vibrations, and its single points in four functionals and with spin–orbit coupling, in PySCF, 3 runs (1 to 9 atoms): 76 to 590 s each on 4 vCPUs (AMD EPYC).", "ωB97X-D3(BJ) relaxations of an anion, with its vibrations, and its single points in four functionals and with spin–orbit coupling, in PySCF, 3 runs (1 to 9 atoms): 102 to 1,723 s each on 4 vCPUs (AMD EPYC, Intel Xeon).", "CCSD(T) in a quadruple-zeta basis, in PySCF, 6 runs (1 to 8 atoms): 28 to 244 s each on 4 vCPUs (AMD EPYC)."]}